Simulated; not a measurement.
{"formula": "C4H7GaO8", "space_group": "Ibam", "property": "effective masses", "method": {"name": "r²SCAN+rVV10 without spin–orbit coupling or phonons, as the bare bands' conductivity masses, averaged over each edge's carriers at 300 K", "program": "The DFT code and BoltzTraP2 26.3.1"}, "notes": ["A carrier's mass is the harmonic mean over directions.", "The distance to the next band is the least at one k-point, among the states within 0.1 eV of the edge.", "A density-of-states mass gives the effective density of states at 300 K, and can lie under the conductivity mass where a band isn't parabolic.", "Coordinates of k are in the reciprocal axes of the conventional cell.", "The remaining notes are on the crystal's structure and ground state.", "The gap in r²SCAN+rVV10 is typically 20 to 30% too narrow, by our tests."], "caution": "Some of these results are doubtful; see the notes after them.", "values": {"electron_mass_mₑ": 5.9, "electron_masses_by_direction_mₑ": {"along b": 4.4, "along c": 6.2, "along a": 8.4}, "electron_density_of_states_mass_mₑ": 5.5, "effective_density_of_conduction_states_at_300_K_per_cm3": 3.2e+20, "conduction_bottom_at": "Γ", "distance_to_the_next_conduction_band_eV": 0.01, "hole_mass_mₑ": 4.7, "hole_masses_by_direction_mₑ": {"along b": 3.4, "along c": 4.6, "along a": 7.6}, "hole_density_of_states_mass_mₑ": 4.1, "effective_density_of_valence_states_at_300_K_per_cm3": 2.1e+20, "valence_top_at": "zone-boundary point k = (0, 0, 1)", "distance_to_the_next_valence_band_eV": 0.03}, "structure": {"cell": {"a": 8.543, "b": 10.791, "c": 15.995}, "sites": [["Ga", "8h", 0, 0, 0.0908], ["H", "8j", 0.2101, 0.11, 0], ["H", "16k", 0.1003, 0.2859, 0.4531], ["H", "16k", 0.1221, 0.4411, 0.3151], ["H", "16k", 0.1484, 0.1735, 0.1754], ["C", "16k", 0.2299, 0.4896, 0.2976], ["C", "16k", 0.2364, 0.384, 0.16], ["O", "8j", 0.1067, 0.6572, 0], ["O", "8j", 0.0983, 0.0842, 0], ["O", "16k", 0.1362, 0.0785, 0.1781], ["O", "16k", 0.1323, 0.3088, 0.1785], ["O", "16k", 0.149, 0.1367, 0.3889]], "relaxed_in": "r²SCAN+rVV10", "starting_structure": "a measured one from the Crystallography Open Database"}, "ground_state": {"method": "r²SCAN+rVV10", "program": "dft", "energy_above_hull_meV_per_atom": 104, "magnetic_order": "none"}, "notes_on_the_results": {"on_the_method": {"known_error": "We have no test on bands as narrow as its electrons' and holes', whose masses depend strongly on the functional, and whose real carriers often hop as small polarons."}}, "run_times": {"this_property": ["r²SCAN+rVV10 single point with band energies, 5 runs (80 atoms, 16 k-points): from 14 s (bands at 17 k-points) to 2.6 min (bands at 320 k-points) on 16 vCPUs (AMD EPYC), summing to 7.6 min.", "BoltzTraP2, band interpolation and Boltzmann transport (80 atoms, 12 bands, 358 irreducible k-points): 5 s on 4 vCPUs (AMD EPYC).", "Together these used 2.0 vCPU-hours."]}}